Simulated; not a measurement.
{"formula": "CuAl2Si2O7F2", "space_group": "Pnma", "property": "lattice thermal conductivity", "of": {"temperature_K": 300}, "method": {"name": "the phonons' Boltzmann equation with three-phonon, four-phonon and isotope scattering but none by spins, and wave-like tunnelling between branches, on forces from r²SCAN", "program": "The DFT code, phono3py 4.13 and FourPhonon 1.3, with our own scripts for the force constants", "known_error": "Our test against measurement left out runs that failed such a check."}, "notes": ["The forces are those of the antiferromagnetic state that was calculated, at 0 K. Heat that the spins carry is left out, and so is their scattering of phonons. That scattering would lower the lattice's part, above all where the spins are disordered. In our test at 300 K, MnF₂, MnO and MnTe, and NiO and Fe₂O₃ with a U, came out at 0.7 to 1.4 times their measured conductivities, but Cr₂O₃ at 3.4 times.", "The crystal is taken as perfectly ordered, and any mixing of its elements on one kind of site, as in a solid solution, would usually lower the conductivity, and greatly if their masses differ widely.", "An element's sites are numbered in the order in which the structure lists them.", "Wavevectors q are in the reciprocal axes of the conventional cell.", "The remaining notes are on the crystal's structure and ground state.", "r²SCAN can choose the wrong magnetic order, or give one to a crystal that really has none."], "caution": "Some of these results are doubtful; see the notes after them.", "values": {"conductivity_W_per_m_K": null}, "structure": {"cell": {"a": 8.866, "b": 14.056, "c": 4.757}, "sites": [["Cu", "4c", 0.1449, 0.25, 0.1381], ["Al", "8d", 0.1312, 0.0498, 0.0957], ["Si", "8d", 0.0616, 0.6464, 0.4044], ["O", "4c", 0.4753, 0.25, 0.7564], ["O", "8d", 0.0134, 0.5582, 0.2001], ["O", "8d", 0.0343, 0.1438, 0.3043], ["O", "8d", 0.2425, 0.6464, 0.4666], ["F", "8d", 0.2463, 0.5316, 0.8952]], "relaxed_in": "r²SCAN", "starting_structure": "a calculated one from the Materials Project"}, "ground_state": {"method": "r²SCAN", "program": "dft", "energy_above_hull_meV_per_atom": 7, "magnetic_order": "antiferromagnetic"}, "notes_on_the_results": {"notes": ["The conductivity isn't settled, since the mesh of phonons is too coarse for it.", "The solution itself came to 13.3 W/(m K), as a mean over directions. That and the figures below may be far off, and count as no values. The force constants were fitted to the forces in 36 randomly displaced supercells, with Born charges found by perturbation theory with PBEsol+U, on the crystal as relaxed in that, with a U of 7 eV on Cu.", "By direction, the solution came to 13.2 W/(m K) along a, 12.9 along b and 13.9 along c.", "The heat capacity is 2.53 MJ/(m³ K). In displacements as large as classical thermal motion's, the cubic forces are 13% of the harmonic ones. The strongest bonds set that figure, which says little of a loosely held atom. Over all the modes, most of which carry little heat, the phonons' widths are on average 0.8% of their frequencies. Four-phonon collisions make 4% of the scattering of those that carry the heat.", "Half of the heat is carried by phonons below 76 cm⁻¹, and nine tenths below 218, in a spectrum that reaches 1059 and whose widest gap runs from 766 to 856. Half is carried by free paths of over 99 nm, in modes that hold 0.64% of the heat capacity. Half is carried by phonons that are faster than 4.3 km/s, and half by those that live longer than 24 ps. These medians follow whichever modes still carry the heat, so more scattering can raise them.", "By frequency, in steps of 50 cm⁻¹ from zero, the shares of the heat are 11, 60, 12, 6, 3, 2 and 2%, with 4% above 350. By branch, counted from the lowest at each wavevector, the first 6 carry 30, 27, 9, 3, 5 and 1%, and the other 162 together 25%.", "These are the 8 modes with the largest shares of the heat on this mesh of 63 wavevectors, each with its number of equivalent wavevectors, its frequency, speed and lifetime, and their joint share: branch 1 at q = (1/3, 1/3, 1/7), ×8, 77 cm⁻¹, 4.2 km/s, 29 ps, 5.4%; branch 2 at q = (1/3, 1/3, 0), ×4, 76 cm⁻¹, 4.9 km/s, 32 ps, 5.1%; branch 1 at q = (1/3, 0, 1/7), ×4, 67 cm⁻¹, 4.1 km/s, 46 ps, 4.9%; branch 2 at q = (0, 1/3, 0), ×2, 41 cm⁻¹, 5.0 km/s, 71 ps, 4.2%; branch 2 at q = (1/3, 1/3, 1/7), ×8, 89 cm⁻¹, 4.4 km/s, 20 ps, 4.2%; branch 1 at q = (0, 1/3, 0), ×2, 36 cm⁻¹, 4.6 km/s, 81 ps, 4.1%; branch 2 at q = (0, 0, 1/7), ×2, 51 cm⁻¹, 5.0 km/s, 49 ps, 3.8%; branch 1 at q = (0, 1/3, 1/7), ×4, 58 cm⁻¹, 4.3 km/s, 39 ps, 3.8%. The modes nearest Γ also stand for the longer waves that the mesh misses, so their shares, and those of the lowest frequencies, depend on the mesh.", "It would be 4% higher without four-phonon scattering, 2% higher with one isotope of each element, and the same by relaxation times, which treat every collision as resisting the flow. Tunnelling between modes gives 6% of it, or 0.76 W/(m K), which is left out of the shares of the heat above. Our own correction for the longest sound waves, which phono3py's mesh samples poorly, gives 21% of the conductivity. In grains of 100 nm, whose walls scatter every phonon, it is 7.15 W/(m K), or 54% as much. That includes 0.76 W/(m K) of tunnelling, which was calculated again with the walls' scattering added to the modes' widths. Of the heat in those grains, tunnelling aside, half is carried below 104 cm⁻¹ and nine tenths below 321, and the lowest three branches carry 45%. With tunnelling, the conductivity within such a grain is 6.82 W/(m K) along a, 6.80 along b and 7.83 along c. Tunnelling isn't calculated again for the mean values without four-phonon scattering and with one isotope of each element, but is held at 0.76 W/(m K).", "By the fitted force constants, the lowest optical mode at Γ is 99 cm⁻¹, moving the atoms mostly along c, with 33% of its kinetic energy on O (13% on O2 and 11% on O4), 27% on F, 27% on Al and 12% on Si; and the lowest mode of the waves that double the cell, at q = (0, 1/2, 0), is 54 cm⁻¹, moving the atoms mostly along a, with 34% of its kinetic energy on O (11% on O3), 20% on Cu, 17% on Al, 16% on Si and 12% on F. A mode can be low because its atoms are heavy, so these shares needn't show which atom is held most loosely.", "A separate calculation of its harmonic spectrum, by frozen waves, found no imaginary mode at its own wavevectors.", "The remaining notes are on the crystal's structure and ground state.", "Without a U, the gap in r²SCAN of a compound with moments on an open d shell can be several times too narrow."]}, "run_times": {"this_property": ["Drawing of randomly displaced supercells: 7 s on 4 vCPUs (Intel Xeon).", "r²SCAN single point, 40 runs (spin-polarised): from 27 s (168 atoms, 2 k-points) to 1.7 min (168 atoms, 2×2×2 k-mesh) on 16 vCPUs (AMD EPYC), summing to 38 min.", "PBEsol+U single point, 2 runs (56 atoms, 16 k-points, spin-polarised): 65 to 75 s each on 4 vCPUs (AMD EPYC).", "PBEsol+U single point (56 atoms, 72 k-points, spin-polarised): 65 s on 16 vCPUs (AMD EPYC).", "PBEsol+U search for the lowest filling of the orbitals (56 atoms, 6 k-points, spin-polarised, light settings): 75 s on 4 vCPUs (AMD EPYC).", "PBEsol+U relaxation (56 atoms, 16 k-points, spin-polarised, 8 steps): 65 s on 16 vCPUs (AMD EPYC).", "PBEsol+U single point with band energies, 2 runs (56 atoms, 72 k-points, spin-polarised): 1.8 min (bands at 26 k-points) and 2.7 min (bands at 87 k-points) on 16 vCPUs (AMD EPYC).", "PBEsol+U DFPT permittivity and Born charges with their ground state (56 atoms, 30 k-points, 48-point k-mesh for the field's response in a reduced basis, spin-polarised): 9.8 min on 32 vCPUs (AMD EPYC).", "phono3py and FourPhonon, phonon Boltzmann transport with three-phonon scattering and randomly sampled four-phonon processes, after a fit of force constants to given forces (56 atoms, 63 three-phonon q-points): 10 min on 16 vCPUs (Intel Xeon).", "Together these used 20 vCPU-hours."]}}